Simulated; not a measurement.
{"formula": "HgInF", "space_group": "P4/nmm", "property": "relaxed structure and formation energy", "method": {"name": "r²SCAN", "program": "our DFT code", "known_error": "On oxides and halides in our tests, it missed measured formation enthalpies by 0.07 eV per atom and volumes by 1% on average. Its competing phases and elements may have used any of our builds. Put on one zero, their energies agreed within 0.13 meV per atom in nine of ten, but about one magnetic run in fifty ended in another state."}, "notes": ["A learned potential took the relaxation's first steps, and DFT finished it. No distortion of lower symmetry was looked for, except any that an order of spins or orbitals brings, so the crystal may be unstable against one.", "The values with spin–orbit coupling rest on a further run, with no atom moved. All the others leave it out. In our tests on six compounds, our DFT code and VASP differed by 0.01 eV per atom on average in the coupling's effect on the formation energy.", "The hull is built from a list of measured and predicted phases of these elements, in the same method. Most of those were relaxed by a learned potential and then loosely by DFT, which in a few left the potential's cell as it was.", "The states at the Fermi level are averaged over about 0.1 eV.", "Our list of phases has no other structure of this formula, so none was compared."], "structure": {"origin_choice": 2, "cell": {"a": 3.903, "c": 8.559}, "sites": [["Hg", "2c", 0.25, 0.25, 0.3905], ["In", "2c", 0.25, 0.25, 0.8312], ["F", "2a", 0.75, 0.25, 0]], "relaxed_in": "r²SCAN", "before_relaxation": {"source": "a calculated one from the Alexandria database", "space_group": "P4/nmm", "origin_choice": 2, "cell": {"a": 4.052, "c": 9.001}, "sites": [["Hg", "2c", 0.25, 0.25, 0.3916], ["In", "2c", 0.25, 0.25, 0.841], ["F", "2a", 0.75, 0.25, 0]]}}, "values": {"formation_energy_eV_per_atom": -1.231, "energy_above_hull_meV_per_atom": 26, "cohesive_energy_eV_per_atom": 2.48, "band_gap_eV": 0.0, "states_at_fermi_level_per_eV_per_atom": 0.1, "unenhanced_sommerfeld_coefficient_mJ_per_K2_per_mol_of_atoms": 0.23, "density_g_per_cm3": 8.52, "volume_Å3_per_atom": 21.73, "magnetic_order": "none", "formation_energy_with_spin_orbit_eV_per_atom": -1.217, "band_gap_with_spin_orbit_eV": 0.0, "states_at_fermi_level_with_spin_orbit_per_eV_per_atom": 0.1, "dimensions_of_bonding": 3, "is_polar": false, "nearest_neighbours_Å": {"In–F": 2.43, "Hg–Hg": 3.34}, "neighbours": {"Hg": "4 Hg at 3.34 Å and 4 In at 3.35 Å", "In": "4 F at 2.43 Å and 4 Hg at 3.35 Å", "F": "4 In at 2.43 Å [FIn₄ tetrahedron]"}, "shortest_distances_of_other_pairs_Å": {"In–In": 3.9}, "lowest_mixture_of_other_formulas": [{"formula": "InF2", "space_group": "C2/c", "share_of_atoms": 0.5, "formation_energy_eV_per_atom": -2.498, "structure_is_from": "Alexandria"}, {"formula": "HgIn", "space_group": "R-3m", "share_of_atoms": 0.309, "formation_energy_eV_per_atom": -0.021, "structure_is_from": "the Materials Project"}, {"formula": "Hg15In", "space_group": "P-6m2", "share_of_atoms": 0.191, "formation_energy_eV_per_atom": -0.007, "structure_is_from": "Alexandria"}], "energy_above_that_mixture_meV_per_atom": 26}, "notes_on_the_results": {"notes": ["Through its 4 F, In shares edges with 4 In, and corners with 4 In (In–F–In 107°). That count leaves out Hg.", "The formation energy is relative to solid Hg, tetragonal In and F₂ molecules.", "The relaxed crystal is itself among the listed phases, one from Alexandria.", "No lower state came from starting with parallel spins.", "Its electrons could fill whole bands, but these overlap the next by at least 1.87 eV."]}, "run_times": {"relaxation_and_ground_state": ["The learned potential PET-MAD, first guess at the structure, which DFT may not use (6 atoms): 9 s on 4 vCPUs (AMD EPYC).", "Our DFT code, r²SCAN single point, 4 runs (6 atoms): from 7 s (256 k-points, light settings) to 15 s (256 k-points, spin-polarised, light settings) on 4 vCPUs (Intel Xeon), summing to 44 s.", "Our DFT code, r²SCAN relaxation (6 atoms, 294 k-points, 8 steps): 29 s on 4 vCPUs (Intel Xeon).", "Our DFT code, r²SCAN relaxation (6 atoms, 648 k-points, 6 steps): 11 s on 16 vCPUs (Intel Xeon).", "Our DFT code, r²SCAN single point with band energies (6 atoms, 384 k-points, bands at 164 k-points): 17 s on 4 vCPUs (Intel Xeon).", "Our DFT code, r²SCAN single point with density of states (6 atoms, 144 k-points, 1,152-point k-mesh for the density of states): 22 s on 4 vCPUs (Intel Xeon).", "Our DFT code, r²SCAN+SOC single point with density of states (6 atoms, 144 k-points, 1,152-point k-mesh for the density of states): 14 s on 16 vCPUs (Intel Xeon).", "Together these used 15 vCPU-minutes."]}}